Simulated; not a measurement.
{"formula": "Mg3AsP", "space_group": "P2_1/m", "property": "relaxed structure and formation energy", "method": {"name": "r²SCAN+rVV10", "program": "dft"}, "notes": ["A learned potential took the relaxation's first steps, and DFT finished it. No distortion of lower symmetry was looked for, except any that an order of spins or orbitals brings, so the crystal may be unstable against one.", "The hull is built from a list of measured and predicted phases of these elements, in the same method. Most of those were relaxed by a learned potential and then loosely by DFT, which in a few left the potential's cell as it was.", "A label such as Mg1 counts that element's sites, in the structure's order.", "Our list of phases has no other structure of this formula, so none was compared.", "The gap in r²SCAN+rVV10 is typically 20 to 30% too narrow, by our tests."], "structure": {"cell": {"a": 6.313, "b": 4.319, "c": 8.962, "beta": 93.84}, "sites": [["Mg", "2e", 0.0168, 0.25, 0.127], ["Mg", "2e", 0.5257, 0.25, 0.1559], ["Mg", "2e", 0.974, 0.25, 0.6229], ["As", "2e", 0.7332, 0.25, 0.8881], ["P", "2e", 0.8164, 0.25, 0.3544]], "relaxed_in": "r²SCAN+rVV10", "before_relaxation": {"source": "a calculated one from the Alexandria database", "space_group": "P2_1/m", "cell": {"a": 6.407, "b": 4.37, "c": 9.068, "beta": 94.99}, "sites": [["Mg", "2e", 0.0199, 0.25, 0.1269], ["Mg", "2e", 0.5298, 0.25, 0.1524], ["Mg", "2e", 0.9733, 0.25, 0.6231], ["As", "2e", 0.7305, 0.25, 0.8865], ["P", "2e", 0.8225, 0.25, 0.3515]]}}, "values": {"formation_energy_eV_per_atom": -0.696, "energy_above_hull_meV_per_atom": 100, "cohesive_energy_eV_per_atom": 3.11, "band_gap_eV": 1.83, "gap_is_direct": false, "least_direct_gap_eV": 1.9, "density_g_per_cm3": 2.44, "volume_Å3_per_atom": 24.38, "magnetic_order": "none", "dimensions_of_bonding": 3, "is_polar": false, "nearest_neighbours_Å": {"Mg–P": 2.47, "Mg–As": 2.68}, "neighbours": {"Mg1": "1 P at 2.47 Å and 3 As (2 at 2.68 and 1 at 2.70 Å) [MgPAs₃ tetrahedron]", "Mg2": "1 P at 2.47 Å and 3 As (2 at 2.72 and 1 at 2.81 Å) [MgPAs₃ tetrahedron, angles 101 to 121°]", "Mg3": "3 P (2 at 2.53 and 1 at 2.54 Å) and 1 As at 2.91 Å [MgP₃As tetrahedron, angles 103 to 126°]", "As": "7 Mg at 2.68 to 2.91 Å", "P": "5 Mg (2 at 2.47, 2 at 2.53 and 1 at 2.54 Å)"}, "shortest_distances_of_other_pairs_Å": {"Mg–Mg": 3.11}, "lowest_mixture_of_other_formulas": [{"formula": "Mg3As2", "space_group": "Ia-3", "share_of_atoms": 0.5, "formation_energy_eV_per_atom": -0.78, "structure_is_from": "the Materials Project"}, {"formula": "Mg3P2", "space_group": "Ia-3", "share_of_atoms": 0.5, "formation_energy_eV_per_atom": -0.811, "structure_is_from": "the Materials Project"}], "energy_above_that_mixture_meV_per_atom": 100}, "notes_on_the_results": {"notes": ["Through its 3 As and 1 P, Mg1 shares edges with 6 Mg, and corners with 10 Mg (Mg–As/P–Mg 107 to 169°). Through its 3 As and 1 P, Mg2 shares edges with 4 Mg, and corners with 14 Mg (Mg–P/As–Mg 103 to 176°). Through its 1 As and 3 P, Mg3 shares edges with 4 Mg, and corners with 10 Mg (Mg–P/As–Mg 103 to 176°).", "The formation energy is relative to hcp Mg, grey As and black P (measured enthalpies usually start from red P or else from white P, which lies higher).", "No moments survive from a start with parallel spins.", "The band gap is indirect, from the zone-boundary point k = (0, 0, 0.5) to Γ. The least direct gap lies at Γ. Here k is in the reciprocal axes of the conventional cell."], "on_the_method": {"known_error": "On compounds with a large volume per atom in our tests, it missed measured formation enthalpies by 0.06 eV per atom and volumes by 1.7% on average. Its competing phases and elements may have used any of our builds. Put on one zero, their energies agreed within 0.13 meV per atom in nine of ten, but about one magnetic run in fifty ended in another state."}}, "run_times": {"relaxation_and_ground_state": ["The learned potential PET-MAD, first guess at the structure, which DFT may not use (10 atoms): 10 s on 4 vCPUs (AMD EPYC).", "r²SCAN+rVV10 single point (10 atoms, 36 k-points, spin-polarised): 13 s on 4 vCPUs (AMD EPYC).", "r²SCAN+rVV10 single point (10 atoms, 180 k-points): 7 s on 16 vCPUs (AMD EPYC).", "r²SCAN+rVV10 relaxation (10 atoms, 36 k-points, 5 steps): 7 s on 16 vCPUs (AMD EPYC).", "r²SCAN+rVV10 single point with band energies (10 atoms, 36 k-points, bands at 101 k-points): 8 s on 16 vCPUs (AMD EPYC).", "r²SCAN+rVV10 single point with band energies (10 atoms, 36 k-points, bands at 29 k-points): 11 s on 4 vCPUs (AMD EPYC).", "Together these used 8.1 vCPU-minutes."]}}